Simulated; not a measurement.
{"formula": "PrSi2P6", "space_group": "Cmc2_1", "property": "electric field gradients and quadrupole couplings", "method": {"name": "r²SCAN", "program": "our DFT code", "known_error": "In our tests on 74 crystals, 83 quadrupole couplings of various elements lay typically 10% from the measured ones, and within 25% four times in five, though small ones can be far off."}, "notes": ["The gradients are for atoms at rest. Vzz is the tensor's principal value of largest size. A site's number counts its element's sites in the structure's order.", "The remaining notes are on the crystal's structure and ground state.", "Pr is calculated as trivalent, with its 4f electrons held in the core, so their moment and levels are left out. Its PAW file is pslibrary's, regenerated with an added f projector that was set by agreement with VASP."], "caution": "Some of these results are doubtful; see the notes after them.", "structure": {"cell": {"a": 10.157, "b": 28.215, "c": 10.416}, "sites": [["Pr", "4a", 0, 0.0405, 0], ["Pr", "4a", 0, 0.2334, 0.4614], ["Pr", "4a", 0, 0.3111, 0.9858], ["Pr", "4a", 0, 0.4196, 0.5759], ["Si", "8b", 0.1602, 0.0806, 0.3999], ["Si", "8b", 0.1706, 0.4335, 0.2188], ["Si", "8b", 0.1708, 0.1781, 0.191], ["Si", "8b", 0.1765, 0.1656, 0.8582], ["P", "4a", 0, 0.0425, 0.2986], ["P", "4a", 0, 0.0779, 0.7214], ["P", "4a", 0, 0.1562, 0.7235], ["P", "4a", 0, 0.227, 0.176], ["P", "4a", 0, 0.3202, 0.7065], ["P", "4a", 0, 0.3452, 0.372], ["P", "4a", 0, 0.425, 0.9393], ["P", "4a", 0, 0.4685, 0.1153], ["P", "8b", 0.1533, 0.0475, 0.599], ["P", "8b", 0.1542, 0.3541, 0.2255], ["P", "8b", 0.1597, 0.4574, 0.8248], ["P", "8b", 0.1629, 0.2685, 0.689], ["P", "8b", 0.1996, 0.4708, 0.4045], ["P", "8b", 0.2027, 0.1564, 0.3987], ["P", "8b", 0.2035, 0.1224, 0.039], ["P", "8b", 0.2056, 0.2427, 0.8856]], "relaxed_in": "r²SCAN", "starting_structure": "a calculated one from the Materials Project"}, "values": {"sites": {"Pr1": {"Vzz_1e21_V_per_m2": null}, "Pr2": {"Vzz_1e21_V_per_m2": null}, "Pr3": {"Vzz_1e21_V_per_m2": null}, "Pr4": {"Vzz_1e21_V_per_m2": null}, "Si1": {"Vzz_1e21_V_per_m2": -3.17, "asymmetry": 0.72}, "Si2": {"Vzz_1e21_V_per_m2": -1.68, "asymmetry": 0.52}, "Si3": {"Vzz_1e21_V_per_m2": 1.42, "asymmetry": 0.52}, "Si4": {"Vzz_1e21_V_per_m2": -2.21, "asymmetry": 0.77}, "P1": {"Vzz_1e21_V_per_m2": -6.71, "asymmetry": 0.42, "Vzz_axis": "at 84° to its shortest bond (to Si)"}, "P2": {"Vzz_1e21_V_per_m2": -8.59, "asymmetry": 0.0, "Vzz_axis": "at 69° to its shortest bond (to P)"}, "P3": {"Vzz_1e21_V_per_m2": 6.48, "asymmetry": 0.91, "Vzz_axis": "at 22° to its shortest bond (to P)"}, "P4": {"Vzz_1e21_V_per_m2": -6.72, "asymmetry": 0.55, "Vzz_axis": "along c"}, "P5": {"Vzz_1e21_V_per_m2": -10.9, "asymmetry": 0.61, "Vzz_axis": "at 88° to its shortest bond (to P)"}, "P6": {"Vzz_1e21_V_per_m2": -12.4, "asymmetry": 0.52, "Vzz_axis": "at 87° to its shortest bond (to P)"}, "P7": {"Vzz_1e21_V_per_m2": -8.52, "asymmetry": 0.24, "Vzz_axis": "at 61° to its shortest bond (to P)"}, "P8": {"Vzz_1e21_V_per_m2": 5.71, "asymmetry": 1.0}, "P9": {"Vzz_1e21_V_per_m2": 7.73, "asymmetry": 0.9, "Vzz_axis": "towards a neighbouring P"}, "P10": {"Vzz_1e21_V_per_m2": -6.05, "asymmetry": 0.61, "Vzz_axis": "at 70° to its shortest bond (to P)"}, "P11": {"Vzz_1e21_V_per_m2": -7.9, "asymmetry": 0.79, "Vzz_axis": "at 80° to its shortest bond (to P)"}, "P12": {"Vzz_1e21_V_per_m2": -8.49, "asymmetry": 0.41, "Vzz_axis": "at 77° to its shortest bond (to P)"}, "P13": {"Vzz_1e21_V_per_m2": 9.68, "asymmetry": 0.96, "Vzz_axis": "at 15° to its shortest bond (to P)"}, "P14": {"Vzz_1e21_V_per_m2": -6.52, "asymmetry": 0.59, "Vzz_axis": "at 84° to its shortest bond (to Si)"}, "P15": {"Vzz_1e21_V_per_m2": -6.66, "asymmetry": 0.85, "Vzz_axis": "at 84° to its shortest bond (to Si)"}, "P16": {"Vzz_1e21_V_per_m2": -9.1, "asymmetry": 0.92, "Vzz_axis": "at 83° to its shortest bond (to Si)"}}}, "ground_state": {"method": "r²SCAN", "program": "our DFT code", "energy_above_hull_meV_per_atom": 0, "magnetic_order_without_4f_moments": "none"}, "notes_on_the_results": {"notes": ["In 10²¹ V/m², Vzz comes out as −3.17 (asymmetry 0.54) at Pr1, +7.38 (asymmetry 0.02) at Pr2, −3.52 (asymmetry 0.51) at Pr3 and −4.72 (asymmetry 0.13) at Pr4. That isn't given as a value, since the 4f electrons are frozen as a round shell, which leaves out their own gradient.", "By Löwdin's projections, P13's p orbital along the axis of Vzz holds 0.96 electrons, and the two across it 1.36 each on average; P5's p orbital along the axis of Vzz holds 1.50 electrons, and the two across it 1.06 each on average; P6's p orbital along the axis of Vzz holds 1.54 electrons, and the two across it 1.01 each on average. These counts move charge from anions to cations, so they compare only between sites with like neighbours, and to about 0.03 electron. In our tests such counts followed large changes of a gradient, but not always those of about 10%.", "Where the asymmetry is near 1, Vzz's sign and axis say little.", "The remaining notes are on the crystal's structure and ground state.", "At its size, the gap in r²SCAN is typically 20 to 40% too narrow, by our tests, and can be under half the real one."]}, "run_times": {"this_property": ["Our DFT code, r²SCAN single point with electric field gradients (72 atoms, 36 k-points): 65 s on 16 vCPUs (AMD EPYC).", "Our DFT code, r²SCAN single point (72 atoms, 36 k-points): 1.7 min on 16 vCPUs (AMD EPYC).", "Together these used 45 vCPU-minutes."]}}